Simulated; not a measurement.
{"formula": "BaSrTeSe", "space_group": "R3m", "property": "Raman spectrum", "method": {"name": "harmonic modes at Γ, from force constants by displacements in r²SCAN+rVV10, and Born charges and Raman tensors by perturbation theory in r²SCAN, with Placzek's formula for a powder's areas at 532 nm and 300 K, off resonance", "program": "The DFT code, with our own scripts for the modes, their symmetries and their areas", "known_error": "In our tests on 40 insulators, half of 110 measured Raman lines were met within 1.4%, and nine in ten within 7%; the line of largest area was the one that is measured strongest in 8 of 10 crystals (whose spectra we took from memory), and no efficiency was set against a measured one."}, "notes": ["Strongest means of largest area. Widths aren't calculated, and a narrow line may stand taller.", "Only a few kinds of bond are examined in naming a mode's motion, so it may also stretch others.", "Stability away from Γ wasn't calculated.", "The values leave out spin–orbit coupling.", "The remaining notes are on the crystal's structure and ground state.", "The gap in r²SCAN+rVV10 is typically 20 to 30% too narrow, by our tests.", "With spin–orbit coupling a gap in r²SCAN+rVV10 is usually too narrow, so it needn't be nearer the real one than the gap without."], "caution": "Some of these results are doubtful; see the notes after them.", "structure": {"cell": {"a": 4.682, "c": 23.055}, "sites": [["Ba", "3a", 0, 0, 0], ["Sr", "3a", 0, 0, 0.49], ["Te", "3a", 0, 0, 0.2403], ["Se", "3a", 0, 0, 0.749]], "relaxed_in": "r²SCAN+rVV10", "starting_structure": "a calculated one from the Alexandria database"}, "values": {"lines_allowed_by_symmetry": 6, "strongest_line_cm-1": 144, "strongest_line_percent_of_area": 47, "strongest_line_efficiency_1e-9_per_cm_per_sr": 52, "total_efficiency_1e-9_per_cm_per_sr": 110, "lines": [{"frequency_cm-1": 83, "symmetry": "E", "area_percent_of_strongest": 40, "kinetic_energy_and_motion": "Ba 59%, Sr 29%"}, {"frequency_cm-1": 97, "symmetry": "E", "area_percent_of_strongest": 18, "kinetic_energy_and_motion": "Te 48%, Se 39%"}, {"frequency_cm-1": 112, "symmetry": "A1", "area_percent_of_strongest": 11, "kinetic_energy_and_motion": "Te 46%, Ba 43%"}, {"frequency_cm-1": 119, "symmetry": "E", "area_percent_of_strongest": 6, "kinetic_energy_and_motion": "Se 42%, Sr 39%; stretches Sr–Se"}, {"frequency_cm-1": 125, "symmetry": "A1", "area_percent_of_strongest": 39, "kinetic_energy_and_motion": "Se 74%, Te 23%; stretches Ba–Se"}, {"frequency_cm-1": 144, "symmetry": "A1", "area_percent_of_strongest": 100, "kinetic_energy_and_motion": "Sr 74%, Ba 22%"}], "optical_modes_by_where_symmetry_allows_them": {"Raman and infrared": "3A1 + 3E"}, "mean_electronic_permittivity": 5.15}, "ground_state": {"method": "r²SCAN+rVV10", "program": "dft", "energy_above_hull_meV_per_atom": 39, "magnetic_order": "none"}, "notes_on_the_results": {"notes": ["In the vibration at 144 cm⁻¹, with the largest move of an atom taken as 0.1 Å, the first-order changes of length include +0.06 Å for Sr–Se (3.20 Å long), −0.06 Å for Sr–Te (3.32 Å long) and −0.02 Å for Ba–Te (3.45 Å long).", "With a least direct gap of only 2.50 eV in r²SCAN+rVV10, the Raman strengths are rough, and in our test a gap of 1.2 eV gave ZnO the wrong strongest line. They grow fast as a gap narrows, so any error in the gap shows in them, and a laser of 2.33 eV that is near the real gap, or above it, gives other strengths, by resonance.", "Polar modes are given at their transverse frequencies, with only the Raman area that is scattered within about 15 cm⁻¹ of those. Their longitudinal and oblique waves scatter at other frequencies, up to 175 cm⁻¹, and are left out of the lines, the total and the shares."]}, "run_times": {"this_property": ["r²SCAN+rVV10 finite-difference Γ-point phonons with their ground state (4 atoms, 108 k-points): 14 s on 16 vCPUs (AMD EPYC).", "r²SCAN DFPT permittivity and Born charges with their ground state (4 atoms, 108 k-points, further k-points of its own for the field's response): 67 s on 4 vCPUs (Intel Xeon).", "r²SCAN DFPT Raman tensors and χ⁽²⁾ with their ground state (4 atoms, 5×5×5 k-mesh, 7×7×7 k-mesh for the density and further k-points of its own for the field's response): 2.2 min on 16 vCPUs (Intel Xeon).", "Together these used 44 vCPU-minutes."]}}